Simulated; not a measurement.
{"formula": "Ti4TaIn", "space_group": "C2/m", "property": "altermagnetism and spin splitting", "method": {"name": "r²SCAN", "program": "dft", "known_error": "Its classing of a given order agreed with a second analysis for all 137 antiferromagnets in our tests, so it is as sure as the calculated order and structure."}, "notes": ["The values leave out spin–orbit coupling.", "The remaining notes are on the crystal's structure and ground state.", "r²SCAN can give a metal moments that are too large, or that the real one lacks, and can choose the wrong order."], "caution": "The crystal's structure or ground state is in some doubt; see the notes after the results.", "values": {"is_altermagnet": false, "largest_spin_moment_within_a_sphere_μB": 0.66}, "structure": {"cell": {"a": 9.935, "b": 3.591, "c": 6.387, "beta": 109.18}, "sites": [["Ti", "4i", 0.3299, 0, 0.1551], ["Ti", "4i", 0.3309, 0, 0.6746], ["Ta", "2a", 0, 0, 0], ["In", "2c", 0, 0, 0.5]], "relaxed_in": "r²SCAN", "starting_structure": "a calculated one from the Alexandria database"}, "ground_state": {"method": "r²SCAN", "program": "dft", "energy_above_hull_meV_per_atom": 50, "magnetic_order": "antiferromagnetic"}, "notes_on_the_results": {"notes": ["In the calculated order, spins are opposed in half of the Ti1–Ti1 pairs at 2.76 Å and in half of the Ti1–Ti2 pairs at 2.85 Å. An element's sites are numbered as they come in the structure. The real crystal's pattern can be another.", "It isn't an altermagnet, since a translation takes one spin's atoms to the other's, which makes the two spins' bands the same at every k-point. None of the orders that were searched is one.", "The remaining notes are on the crystal's structure and ground state.", "In its magnetic order, a distortion strains the crystal by up to 0.3%, which is averaged out in the structure that is given."]}}